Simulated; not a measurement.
{"formula": "Cd4As2Br3", "space_group": "Pa-3", "property": "relaxed structure and ground state", "method": {"name": "r²SCAN+rVV10", "program": "dft", "in_general": "The crystal is relaxed with density functional theory in a plane-wave PAW code, using r²SCAN+rVV10, with spin. That is r²SCAN, a meta-GGA functional, with the nonlocal rVV10 term for dispersion forces. DFT starts from a learned potential's guess (PET-MAD or PET-OMat) where that lies near the starting structure, and from the starting structure too where the guess goes far. A few collinear magnetic orders are tried wherever a moment survives, and the relaxation keeps the starting symmetry unless such an order lowers it. All this is at 0 K, for perfectly ordered crystals, without zero-point energy, spin–orbit coupling or a Hubbard U."}, "structure": {"cell": {"a": 12.62}, "sites": [["Cd", "8c", 0.2186, 0.2186, 0.2186], ["Cd", "24d", 0.0139, 0.7485, 0.4742], ["As", "8c", 0.101, 0.101, 0.101], ["As", "8c", 0.4453, 0.4453, 0.4453], ["Br", "24d", 0.0679, 0.7389, 0.6888]], "relaxed_in": "r²SCAN+rVV10", "starting_structure": "a measured one from the Crystallography Open Database", "before_relaxation": {"space_group": "Pa-3", "cell": {"a": 12.625}, "sites": [["Cd", "8c", 0.2197, 0.2197, 0.2197], ["Cd", "24d", 0.0124, 0.7491, 0.4737], ["As", "8c", 0.1024, 0.1024, 0.1024], ["As", "8c", 0.4452, 0.4452, 0.4452], ["Br", "24d", 0.0683, 0.738, 0.6875]]}}, "values": {"volume_Å3_per_atom": 27.91, "density_g_per_cm3": 5.55, "formation_energy_eV_per_atom": -0.61, "cohesive_energy_eV_per_atom": 2.38, "band_gap_eV": 1.45, "least_direct_gap_eV": 1.45, "magnetic_order": "none"}, "measured": ["Measured at 150 K: a = 12.625 Å (Kars et al., Acta Crystallographica E, 2014; COD 2239407). The relaxed volume is 0.1% smaller. In the measured cell, the relaxed fractional coordinates put every atom within 0.04 Å of its measured place."], "notes_on_the_results": {"notes": ["Relaxed Cd₄As₂Br₃: space group Pa-3, 72 atoms in the primitive cell, 27.91 Å³ per atom, 5.55 g/cm³", "Neighbours: Cd1 has 1 As at 2.57 Å and 3 Br at 2.77 Å [CdAsBr₃, with angles of 88 and 126°]. Cd2 has 2 As at 2.54 and 2.56 Å and 2 Br at 2.80 and 2.99 Å [CdAs₂Br₂, with angles of 86 to 140°]. As1 has 4 Cd (3 at 2.54 and 1 at 2.57 Å). As2 has 1 As at 2.39 Å and 3 Cd at 2.56 Å. Br has 3 Cd (1 at 2.77, 1 at 2.80 and 1 at 2.99 Å). The shortest Cd–Cd distance is 3.83 Å.", "Formation energy: −0.610 eV per atom, from hcp Cd (space group P6_3/mmc), grey As (space group R-3m) and solid Br₂ (space group Cmce).", "Magnetism: no moments survive from a start with parallel spins.", "Band gap (r²SCAN+rVV10): 1.45 eV, direct, at Γ."]}, "run_times": {"this_calculation": ["The learned potential PET-MAD, first guess at the structure, which DFT may not use (72 atoms): 17 s on 4 vCPUs (AMD EPYC).", "r²SCAN+rVV10 single point, 2 runs (72 atoms): 33 s (4 k-points, spin-polarised) and 38 s (3×3×3 k-mesh) on 16 vCPUs.", "r²SCAN+rVV10 relaxation (72 atoms, 4 k-points, 5 steps): 35 s on 16 vCPUs (AMD EPYC).", "r²SCAN+rVV10 single point with band energies, 2 runs (72 atoms, 2×2×2 k-mesh): 38 s (bands at 2 k-points) and 66 s (bands at 6 k-points) on 16 vCPUs (Intel Xeon).", "Together these used 57 vCPU-minutes."]}}